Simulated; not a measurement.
{"formula": "C2H12Br4HgN2O", "space_group": "P2_1/m", "property": "relaxed structure and formation energy", "method": {"name": "r²SCAN+rVV10", "program": "dft", "known_error": "On molecular and organic crystals with hydrogen in our tests, none with a Hubbard U, it put 14 formation energies 0.1 eV per atom below their measured enthalpies, and made volumes 5% too small, on average. Its competing phases and elements may have used any of our builds. Put on one zero, their energies agreed within 0.13 meV per atom in nine of ten, but about one magnetic run in fifty ended in another state."}, "notes": ["The values with spin–orbit coupling rest on a further run, with no atom moved. All the others leave it out.", "The hull is built from a list of measured and predicted phases of these elements, in the same method. Most of those were relaxed by a learned potential and then loosely by DFT, which in a few left the potential's cell as it was.", "The formation energy leaves out zero-point energy, which matters with so much hydrogen, and in our tests those of compounds rich in N–H bonds lay 0.06 to 0.19 eV per atom below their measured enthalpies.", "The cohesive energy is relative to free atoms, and not to free molecules.", "An organic compound can lie far above the hull and still keep, since its bonds change only over high barriers.", "The groups are judged by their atoms' distances, and leave out bonds to metals.", "A label such as H1 counts that element's sites, in the structure's order.", "Our list of phases has no other structure of this formula, so none was compared.", "In a crystal of molecules, the gap in r²SCAN+rVV10 was typically 35 to 45% narrower than by G₀W₀ in our tests."], "structure": {"cell": {"a": 6.452, "b": 11.004, "c": 8.254, "beta": 105.39}, "sites": [["N", "4f", 0.1923, 0.0431, 0.2056], ["H", "4f", 0.0611, 0.6816, 0.6105], ["H", "4f", 0.1313, 0.1252, 0.2302], ["H", "4f", 0.1496, 0.5231, 0.2791], ["H", "4f", 0.1674, 0.0834, 0.954], ["H", "4f", 0.2069, 0.5726, 0.0079], ["H", "4f", 0.3581, 0.0488, 0.244], ["Hg", "2e", 0.411, 0.25, 0.7335], ["C", "4f", 0.1203, 0.0098, 0.0248], ["O", "2e", 1.0049, 0.25, 0.3482], ["Br", "2e", 0.4967, 0.25, 0.0691], ["Br", "2e", 0.8237, 0.25, 0.6983], ["Br", "4f", 0.2844, 0.0305, 0.6343]], "relaxed_in": "r²SCAN+rVV10", "before_relaxation": {"source": "a measured one from the Crystallography Open Database", "space_group": "P2_1/m", "cell": {"a": 6.498, "b": 11.416, "c": 8.016, "beta": 103.38}, "sites": [["N", "4f", 0.1735, 0.0383, 0.2166], ["H", "4f", 0.032, 0.692, 0.627], ["H", "4f", 0.0954, 0.0996, 0.2405], ["H", "4f", 0.1461, 0.5264, 0.2742], ["H", "4f", 0.1489, 0.084, 0.9651], ["H", "4f", 0.2015, 0.5521, 0.0016], ["H", "4f", 0.3134, 0.0563, 0.2499], ["Hg", "2e", 0.4425, 0.25, 0.742], ["C", "4f", 0.1167, 0.0144, 0.0282], ["O", "2e", 0.9802, 0.25, 0.3034], ["Br", "2e", 0.492, 0.25, 0.0841], ["Br", "2e", 0.8434, 0.25, 0.7036], ["Br", "4f", 0.3005, 0.0466, 0.6408]]}}, "values": {"formation_energy_eV_per_atom": -0.508, "energy_above_hull_meV_per_atom": 71, "cohesive_energy_eV_per_atom": 3.35, "band_gap_eV": 2.8, "gap_is_direct": false, "least_direct_gap_eV": 2.83, "density_g_per_cm3": 3.53, "volume_Å3_per_atom": 12.84, "magnetic_order": "none", "formation_energy_with_spin_orbit_eV_per_atom": -0.507, "band_gap_with_spin_orbit_eV": 2.73, "least_direct_gap_with_spin_orbit_eV": 2.73, "covalent_groups_of_non_metals_per_formula_unit": {"C2H10N2": 1, "H2O": 1}, "dimensions_of_bonding": 0, "is_polar": false, "nearest_neighbours_Å": {"H–O": 0.97, "N–H": 1.03, "H–C": 1.09, "H–Br": 2.42, "Hg–Br": 2.61}, "neighbours": {"N": "3 H at 1.03 Å and 1 C at 1.49 Å", "H1": "1 O at 0.97 Å, facing 1 Br at 2.72 Å (O–H···Br 156°)", "H2": "1 N at 1.03 Å, facing 1 O at 1.98 Å (N–H···O 160°)", "H3": "1 N at 1.03 Å, facing 1 Br at 2.51 Å (N–H···Br 136°)", "H4 and H5": "1 C at 1.09 Å", "H6": "1 N at 1.03 Å, facing 1 Br at 2.42 Å (N–H···Br 154°)", "Hg": "4 Br (2 at 2.61, 1 at 2.68 and 1 at 2.75 Å) [HgBr₄, with angles of 100, 101, 107 and 135°]", "C": "2 H at 1.09 Å (109° apart), 1 N at 1.49 Å and 1 C at 1.51 Å (N–C–C 109°)", "O": "2 H at 0.97 Å (102° apart)", "Br1": "1 Hg at 2.68 Å", "Br2": "2 H at 2.51 Å (bonded to other atoms) and 1 Hg at 2.75 Å", "Br3": "1 H at 2.42 Å (bonded to another atom) and 1 Hg at 2.61 Å"}, "lowest_mixture_of_other_formulas": [{"formula": "NH4Br", "space_group": "P-43m", "share_of_atoms": 0.545, "formation_energy_eV_per_atom": -0.6, "structure_is_from": "the Materials Project"}, {"formula": "(H3O)Br·2H2O", "space_group": "Cc", "share_of_atoms": 0.167, "formation_energy_eV_per_atom": -0.978, "structure_is_from": "the Materials Project"}, {"formula": "CH4", "space_group": "I-43m", "share_of_atoms": 0.095, "formation_energy_eV_per_atom": -0.258, "structure_is_from": "the Materials Project"}, {"formula": "HgBr2", "space_group": "Cmc2_1", "share_of_atoms": 0.091, "formation_energy_eV_per_atom": -0.542, "structure_is_from": "the Materials Project"}, {"formula": "C", "share_of_atoms": 0.072}, {"formula": "HgBr", "space_group": "I4/mmm", "share_of_atoms": 0.03, "formation_energy_eV_per_atom": -0.492, "structure_is_from": "the Materials Project"}], "energy_above_that_mixture_meV_per_atom": 71}, "measured": ["Measured at 100 K: a = 6.498 Å, b = 11.416 Å, c = 8.016 Å and β = 103.38° (Gowda et al., Acta Crystallographica E, 2009; COD 2222596). The relaxed volume is 2.3% smaller. In the measured cell, the relaxed fractional coordinates put the farthest atom 0.39 Å from its measured place.", "Measured: volume 13.15 Å³/atom (100 K, diffraction)."], "notes_on_the_results": {"notes": ["DFT reaches this structure both by itself and after a learned potential has taken the relaxation's first steps. No distortion of lower symmetry was looked for, except any that an order of spins or orbitals brings, so the crystal may be unstable against one.", "The strongest bonds, judged by their lengths, form separate C₂H₁₀N₂, HgBr₄ and H₂O groups, and the shortest contact between those is H–O at 1.98 Å. Between atoms other than H it is N–O at 2.96 Å.", "The formation energy is relative to N₂ molecules, H₂ molecules, solid Hg, graphite, O₂ molecules and solid Br₂.", "The relaxed crystal is itself among the listed phases, and the Materials Project or the COD lists a sample in its space group.", "No moments survive from a start with parallel spins.", "The band gap is indirect, from a point near k = (0.34, 0, −0.34) to Γ. The least direct gap lies at Γ. Here k is in the reciprocal axes of the conventional cell."]}, "run_times": {"relaxation_and_ground_state": ["The learned potential PET-MAD, first guess at the structure, which DFT may not use (44 atoms): 19 s on 4 vCPUs (Intel Xeon).", "r²SCAN+rVV10 single point, 2 runs (44 atoms, 20 k-points, spin-polarised): 11 s each on 16 vCPUs (AMD EPYC).", "r²SCAN+rVV10 single point (44 atoms, 12 k-points): 12 s on 4 vCPUs (AMD EPYC).", "r²SCAN+rVV10 relaxation, 4 runs (44 atoms): from 12 s (12 k-points, 9 steps) to 33 s (72 k-points, 2 steps) on 16 vCPUs (AMD EPYC), summing to 80 s.", "r²SCAN+rVV10 single point with band energies, 2 runs (44 atoms, 20 k-points): 10 s (bands at 21 k-points) and 14 s (bands at 75 k-points) on 16 vCPUs (AMD EPYC).", "r²SCAN+rVV10+SOC single point with band energies (44 atoms, 12 k-points, bands at 14 k-points): 21 s on 16 vCPUs (AMD EPYC).", "Together these used 41 vCPU-minutes."]}}